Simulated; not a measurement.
{"formula": "Mg2SiO4", "space_group": "Fd-3m", "property": "point defect", "of": {"defect": "O vacancy"}, "method": {"name": "r²SCAN supercell at one k-point, searched from several starting structures in PBEsol, corrected for its size, and set against HSE06's band edges", "program": "VASP 6.6.1, with our DFT code for the band edges and the permittivity, and pydefect 0.10.1 for the correction", "known_error": "Seven anion vacancies' levels were 0.6 eV from measured ones on average; formation energies were 0.5 eV off for Schottky and Frenkel pairs, nearly all in halides, and a like calculation of neutral oxygen vacancies was 0.8 eV off."}, "notes": ["Charges from +2 to −2 were calculated, in a supercell of 84 atoms whose images lie 9.9 Å apart. There, at one mean-value k-point, away from Γ, VASP relaxed eight defect structures with PBEsol, and then, with r²SCAN, the best at each charge that the defect held. A relaxation stops, often at its first step in the second functional, once it is predicted to gain under 4 meV more in the first or 8 meV in the second, and that gain is counted. One that runs out of steps may have up to 50 meV left. The size correction (after Kumagai and Oba) uses a static permittivity of 7.5.", "The remaining notes are on the crystal's structure and ground state.", "A real form can lie above another if it is made at high pressure or temperature. DFT can also misrank two forms, as r²SCAN puts rutile above anatase, and hcp Co above bcc.", "The gap in r²SCAN is typically 20 to 30% too narrow, by our tests."], "caution": "Some of these results are doubtful; see the notes after them.", "structure": {"origin_choice": 2, "cell": {"a": 8.061}, "sites": [["Mg", "16c", 0, 0, 0], ["Si", "8b", 0.375, 0.375, 0.375], ["O", "32e", 0.2558, 0.2558, 0.2558]], "relaxed_in": "r²SCAN", "starting_structure": "a calculated one from the Materials Project"}, "values": {"host_band_gap_eV": 6.98, "stable_charges": [2, 1, 0, -1], "transition_levels": [{"charges": "+2/+1", "above_valence_band_eV": 2.99, "below_conduction_band_eV": 3.99}, {"charges": "+1/0", "above_valence_band_eV": 3.57, "below_conduction_band_eV": 3.41}, {"charges": "0/-1", "above_valence_band_eV": 6.82, "below_conduction_band_eV": 0.16}], "formation_energy_with_fermi_level_at_valence_band_top_eV": {"+2": -4.38, "+1": -1.39, "0": 2.18, "-1": 9.0}, "formation_energy_with_fermi_level_in_mid_gap_eV": 2.1, "growth_for_these_energies": {"favours_the_defect": "most", "chemical_potentials_from_elements_at_0_K_eV": {"O": -4.66}, "in_equilibrium_with": ["the phases into which the crystal would decompose, in its place", "elemental Si", "solid Mg₁₄Si₅O₂₄", "solid MgSiO₃ from the Materials Project"]}, "opposite_growth": {"chemical_potentials_from_elements_at_0_K_eV": {"O": -1.1}, "in_equilibrium_with": ["the phases into which the crystal would decompose, in its place", "O₂ gas at 1000 K and 1 bar"], "adds_to_formation_energy_eV": 3.56}, "unpaired_electrons": {"+2": 0, "+1": 1, "0": 0, "-1": 1}, "capture_of_a_carrier": {"charge_before": 0, "captures": "hole", "zero_phonon_line_eV": 3.57, "relaxation_energy_eV": null, "mean_phonon_energy_meV": null, "huang_rhys_factor": null, "classical_barrier_to_nonradiative_capture_eV": null, "emission_peak_if_radiative_eV": null, "emission_width_at_300_K_eV": null}}, "ground_state": {"method": "r²SCAN", "program": "our DFT code", "energy_above_hull_meV_per_atom": 55, "magnetic_order": "none"}, "notes_on_the_results": {"notes": ["Aligned by the mean electrostatic potential, HSE06's valence-band top lies 0.89 eV below r²SCAN's, and its conduction-band bottom 0.13 eV above r²SCAN's, whose gap is 5.95 eV with the supercell's settings. Unless it is said below, a deep level stays put while those edges move, so its depth changes by that edge's shift.", "At a charge of +2, its nearest Si (at first 1.66 Å away) moves about 0.8 Å outwards. At a charge of +1, with one unpaired electron and 37% of the atoms' spin on one Si, its nearest Si (at first 1.66 Å away) moves about 0.15 Å outwards. At a charge of 0, its nearest Si (at first 1.66 Å away) moves about 0.05 Å inwards. At a charge of −1, with one unpaired electron and 56% of the atoms' spin on one Si and three Mg, its nearest Si (at first 1.66 Å away) moves about 0.05 Å inwards.", "Lower forms of this crystal don't count as competing phases. So where a listed phase is only such a form with defects in it, as judged by its atoms' distances to their neighbours, its energy is raised by this crystal's height above that form. These energies put the crystal 27 meV per atom above its competing phases of other formulas, which is within the functional's error, so it is taken as level with them, which narrows the chemical potentials' range or fixes them.", "At a charge of 0 the defect can capture a hole from the valence-band top, which frees 3.57 eV. The energy that the atoms then give to phonons is too sensitive to the small forces that were left on the initial structure, so it isn't given, and nor is what follows from it. Any error in HSE06's gap passes into these energies. The hole is taken from its band's edge, though by this method it first traps itself in this crystal, by 0.84 eV, which would lower the zero-phonon line by as much.", "With the Fermi level at the valence-band top, the formation energy is 17.23 eV at a charge of −2. By these runs that charge is never stable, and in a larger cell the defect may not keep it.", "O₂ is taken as no richer than at 1000 K and 1 bar, and all else is at 0 K. With the Fermi level less than 2.19 eV above the valence-band top its energy is below zero, so it would form until it had pushed the Fermi level back.", "HSE06 often makes so wide a gap too narrow, by a few tenths of an eV or, in the widest, by over 2 eV, so levels may lie further from one edge or both than is given, and one just inside the true gap may be missed. The edges' error also passes into the formation energies of charged states, and of those with a shallow or localised carrier.", "The remaining notes are on the crystal's structure and ground state.", "The crystal lies 55 meV per atom above another structure of this formula, a measured one (COD 9014297) in space group Pnma."]}, "run_times": {"this_property": ["Our DFT code, r²SCAN single point (14 atoms, 4×4×4 k-mesh): 2 s on 4 vCPUs (AMD EPYC 9R45).", "Our DFT code, HSE06 single point with band energies (14 atoms, 4×4×4 k-mesh, bands at 1 k-point): 18 s on 16 vCPUs (AMD EPYC).", "Our DFT code, r²SCAN single point with band energies (14 atoms, 5×5×5 k-mesh, bands at 4 k-points): 6 s on 4 vCPUs (AMD EPYC).", "Our DFT code, r²SCAN DFPT Γ-point phonons, permittivity and Born charges with their ground state (14 atoms, 4×4×4 k-mesh, further k-points of its own for the field's response): 22 s on 4 vCPUs (AMD EPYC 9R45).", "pydefect, finite-size charge corrections, 13 runs: 2 to 3 s each on 4 vCPUs, summing to 28 s.", "Its runs, timed or not, include those on the perfect crystal, and any on an element, but not those behind its hull of competing phases."]}}